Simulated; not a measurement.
{"formula": "NiCrTe3", "space_group": "R-3", "property": "plasma frequency and Fermi velocity", "method": {"name": "r²SCAN", "program": "The DFT code and BoltzTraP2 26.3.1", "known_error": "In our tests on 28 metals, its plasma frequencies missed the measured ones by 13% in the median and were mostly too high, most of all in the magnets Fe and FeSn, at 1.7 and 2.6 times the measured."}, "notes": ["BoltzTraP2 interpolated the bands from 3290 irreducible k-points. The sums over the Fermi surface are at 300 K, without spin–orbit coupling. The plasma frequency is Drude's, unscreened. All electrons are taken to have one mean free path λ, which isn't calculated. Correlations that make electrons heavier are left out.", "These are the figures of the magnetic order that is given, and can change much with that order.", "The remaining notes are on the crystal's structure and ground state.", "r²SCAN can give a metal moments that are too large, or that the real one lacks, and can choose the wrong order."], "values": {"plasma_frequency_eV": 2.53, "rms_fermi_velocity_1e5_m_per_s": 4.15, "resistivity_times_mean_free_path_1e-16_ohm_m2": 34.4, "lowest_plasma_frequency_eV": 2.4, "highest_plasma_frequency_eV": 2.77, "resistivity_times_mean_free_path_along_best_axis_1e-16_ohm_m2": 31.3, "resistivity_times_mean_free_path_along_worst_axis_1e-16_ohm_m2": 36.2, "spin_polarisation_of_current_percent": 68}, "structure": {"cell": {"a": 6.875, "c": 17.444}, "sites": [["Ni", "6c", 0, 0, 0.1585], ["Cr", "6c", 0, 0, 0.3434], ["Te", "18f", 0.0114, 0.3535, 0.4188]], "relaxed_in": "r²SCAN", "starting_structure": "a calculated one from the Alexandria database"}, "ground_state": {"method": "r²SCAN", "program": "dft", "energy_above_hull_meV_per_atom": 92, "magnetic_order": "ferromagnetic"}, "notes_on_the_results": {"notes": ["The plasma frequency is 2.40 eV in the ab plane and 2.77 along c, with a root mean square of 2.53.", "The resistivity times λ is 36.2 × 10⁻¹⁶ Ω m² in the ab plane and 31.3 along c, with a harmonic mean of 34.4.", "The mean plasma frequency is 2.32 eV for the majority spin and 1.02 eV for the minority spin, which add in squares. In these sums the two spins have 0.30 and 0.04 states per eV and atom, with root-mean-square velocities of 4.02 and 5.12 × 10⁵ m/s. With one relaxation time, the current's spin polarisation is 68%, in favour of the majority spin."]}, "run_times": {"this_property": ["r²SCAN single point with band energies, 15 runs (10 atoms, 392 k-points, spin-polarised): from 17 s (bands at 60 k-points) to 2.4 min (bands at 320 k-points) on 16 vCPUs, summing to 15 min.", "BoltzTraP2, band interpolation and Boltzmann transport, 4 runs (10 atoms, 10 bands): from 4 s (444 irreducible k-points) to 9 s (1,150 irreducible k-points) on 4 vCPUs (AMD EPYC), summing to 28 s.", "BoltzTraP2, band interpolation and Boltzmann transport (10 atoms, 10 bands, 3,290 irreducible k-points): 42 s on 32 vCPUs (AMD EPYC).", "Together these used 4.3 vCPU-hours."]}}